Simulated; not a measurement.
{"step": "H2* + Br* → HBr* + H*", "face": "HfSi(210)", "about": "Part of a network of reactions for the thermal atomic layer deposition of HfSi on itself. The slab was cut from the crystal at rev-vdW-DF2's lattice (a = 6.878, b = 3.778, c = 5.234 Å), and is 6.0 Å thick, with its lowest 42% of atoms held and Si outermost. In rev-vdW-DF2 it had the lowest surface energy of 39 endings of 9 low-index faces that aren't polar, each in its smallest cell, at chemical potentials midway between those of the film's equilibria with its two neighbouring solids. In rev-vdW-DF2's tests of this slab with Cl, CO and an adatom, a finer k-mesh than the energies' moved an energy of adsorption by up to 0.004 eV (0.2%), a wider cell (where the site was the same) by 0.009 eV (0.5%), and more held layers by 0.07 eV (4.1%), where the percentages are of those energies' mean size.", "method": "Plane-wave PAW DFT in our DFT code. rev-vdW-DF2 made the structures and vibrations, from starts that learned potentials proposed, and r²SCAN+rVV10, optB88-vdW and RPBE are single points on those structures. optB88-vdW is close kin to rev-vdW-DF2, so their agreement shows little, and RPBE has no dispersion, so it binds large fragments too weakly. A star marks what is adsorbed. Each fragment is alone in its cell on a clean face, where a film that grows is crowded and rough. Energies are electronic, with no zero-point energy unless they say so. The slab is Hf24Si24, with its lowest 20 atoms held, in a cell of 1.07 nm² by 22.5 Å, with a dipole correction. Its k-mesh is 2×2 shifted for structures and 3×3 for energies, which are extrapolated from a Gaussian smearing of 0.2 eV. Each energy had a search for lower electronic states. rev-vdW-DF2's also tested for a magnet, and the other methods have spin only where it found one. Wavenumbers are with the slab held still, so by the reduced mass the stretch of a bond to one of its atoms is too low, by up to about half where that atom is much the lighter. Reactants and products are each at their lowest found, and apart, from runs that aren't among those timed here. For a metal complex that any cycle doses, a whole silane, H2, O2, O3 and N2O, that is only among the forms in which it lands from the gas. Atoms count as bonded within 1.22 times the sum of their covalent radii plus 0.1 Å, and hollows of different stacking aren't told apart.", "search": "The learned potential PET-MAD began 36 scans and 80 guesses with the bonds half made, and refined the lowest. DFT tried 1 of the lowest paths, and a lower one may exist. Moves between sites and conformers are taken to be faster than the step. One calculator jumped between all these structures, which is the likely cause of any warning on its trajectory's energy.", "known_errors": ["Against 15 barriers of small molecules on Ru, Rh, Ir and NiAl, derived from measurements (three are those of functionals that match molecular beams, one of them RPBE), the mean absolute error was 0.41 eV (46% of the mean size) in rev-vdW-DF2, 0.50 (55%) in r²SCAN+rVV10, 0.35 (39%) in optB88-vdW and 0.16 (18%) in RPBE. On average rev-vdW-DF2 put the 7 from the gas 0.56 eV (77%) too low, the 5 splittings on the surface 0.29 eV (31%) too low and the 3 recombinations 0.28 eV (22%) too high. In rev-vdW-DF2, 29 differences between them of over 0.2 eV (0.87 on average) were 58% off, and 86% had the right sign. So rev-vdW-DF2 missed our pass mark (0.2 eV and 25%, with differences under 50% off and 85% right in sign). RPBE met it. Trends between faces are barely tested. No measured case had a halogen, a precursor or a large ligand, or was on Mo or a silicide.", "A random 162 steps were searched again on PET-MAD alone, about three times as hard and from another seed. In rev-vdW-DF2 its top was over 0.1 eV lower (about 14% of a typical barrier) in 24, and that much higher in 11. Only 10 of the lower ones were converged saddles that lead to the products, and those were at most 0.5 eV lower.", "As a test of the program alone, VASP made r²SCAN+rVV10 single points on the same structures for 1099 steps of smaller fragments without spin. Its barriers differed from our DFT code's by a mean 0.004 eV (0.6% of their mean size), and by at most 0.03."], "outcome": "On the lowest proposed path DFT found no saddle, and its products relaxed straight back to the reactants. The path may rise further, so the barrier is a lower bound for it. The top is no stationary point: DFT relaxed it with its reacting coordinates held where PET-MAD's path was highest, and with springs on any other bond within the adsorbate that was about to part.", "reaction_energy_eV": {"rev-vdW-DF2": 1.38, "r²SCAN+rVV10": 1.43, "optB88-vdW": 1.46, "RPBE": 1.42, "range": "0.08 eV, 6% of their mean size (0.08 eV without RPBE)", "signs": "agree"}, "in_rev-vdW-DF2": {"apart": {"H2*": "H to 1 Hf (×2)", "Br*": "Br to 1 Hf", "HBr*": "Br to 1 Hf", "H*": "H to 2 Hf"}, "along_the_path": {"before": {"eV_against_the_top_on_the_structures_mesh": -1.9, "parting_H1–H2_Å": 0.79, "forming_H1–Br3_Å": 4.42, "bonded": "H to 1 Hf (×2); Br to 2 Hf"}, "top": {"eV_against_the_top_on_the_structures_mesh": 0.0, "parting_H1–H2_Å": 2.32, "forming_H1–Br3_Å": 1.41, "bonded": "H to 1 Hf; Br to 1 Hf"}}, "at_the_top": {"bonds_to_the_slab_Å": {"H2–Hf(s)": [1.89], "Br3–Hf(s)": [3.29]}, "own_bonds_Å": {"H1–Br3": 1.41}, "bader_charge_e": -0.54, "bader_charges_e": {"H1": 0.16, "H2": -0.52, "Br3": -0.18}, "work_function_eV": {"clean": 4.4, "with_it": 4.61}, "d_band_centre_of_the_bonded_atoms_when_clean_eV": 1.42, "largest_move_of_a_slab_atom_Å": 0.16, "wavenumbers_cm-1": "376i 297i 17 48 60 311 355 1483 2577", "structure_Å": "H1 0.00 0.00 2.55; H2 1.39 1.59 1.60; Br3 -0.82 -1.15 2.45; Hf(s) 1.54 1.49 -0.28; Hf(s) -0.59 -1.07 -0.83"}}, "run_times": ["a search for a fragment's poses with the learned potential PET-MAD (50 atoms): 146 s on 16 vCPUs (AMD EPYC).", "a search for a step's saddles with the learned potential PET-MAD (51 atoms): 1,004 s on 16 vCPUs (Intel Xeon).", "rev-vdW-DF2 search for a saddle and its ends in our DFT code, with the learned potential PET-MAD choosing the steps (51 atoms): 628 s on 16 vCPUs (AMD EPYC).", "rev-vdW-DF2 relaxation of a slab in our DFT code (48 atoms): 69 s on 16 vCPUs (Intel Xeon).", "rev-vdW-DF2 single point on a slab in our DFT code, with a search for lower electronic states, 3 runs (48 to 51 atoms): 25 to 283 s each on 16 vCPUs (Intel Xeon).", "r²SCAN+rVV10 single point on a slab in our DFT code, with a search for lower electronic states, 2 runs (48 to 51 atoms): 90 to 144 s each on 16 vCPUs (AMD EPYC).", "optB88-vdW single point on a slab in our DFT code, with a search for lower electronic states, 2 runs (48 to 51 atoms): 41 to 50 s each on 16 vCPUs (AMD EPYC, Intel Xeon).", "RPBE single point on a slab in our DFT code, with a search for lower electronic states, 2 runs (48 to 51 atoms): 24 to 52 s each on 16 vCPUs (AMD EPYC, Intel Xeon).", "rev-vdW-DF2 force constants of an adsorbate by finite differences in our DFT code (51 atoms): 526 s on 16 vCPUs (Intel Xeon)."]}